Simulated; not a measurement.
{"formula": "KAg2SbS4", "space_group": "I-42m", "property": "relaxed structure and ground state", "method": {"name": "PBEsol", "program": "dft", "in_general": "The crystal is relaxed with density functional theory in a plane-wave PAW code, using PBEsol, a GGA functional, with spin. DFT starts from a learned potential's guess (PET-MAD or PET-OMat) where that lies near the starting structure, and from the starting structure too where the guess goes far. A few collinear magnetic orders are tried wherever a moment survives, and the relaxation keeps the starting symmetry unless such an order lowers it. All this is at 0 K, for perfectly ordered crystals, without zero-point energy, spin–orbit coupling, a Hubbard U or long-range dispersion forces."}, "values": {"volume_Å3_per_atom": 24.69, "density_g_per_cm3": 4.24, "formation_energy_eV_per_atom": -0.369, "band_gap_eV": 0.32, "least_direct_gap_eV": 1.14, "magnetic_order": "none"}, "structure": {"cell": {"a": 6.698, "c": 8.803}, "sites": [["K", "2a", 0, 0, 0], ["Ag", "4d", 0, 0.5, 0.25], ["Sb", "2b", 0, 0, 0.5], ["S", "8i", 0.203, 0.203, 0.3434]], "relaxed_in": "PBEsol", "starting_structure": "a measured one from the Crystallography Open Database", "before_relaxation": {"space_group": "I-42m", "cell": {"a": 6.886, "c": 8.438}, "sites": [["K", "2a", 0, 0, 0], ["Ag", "4d", 0, 0.5, 0.25], ["Sb", "2b", 0, 0, 0.5], ["S", "8i", 0.199, 0.199, 0.342]]}}, "measured": ["Measured at an unlisted temperature: a = 6.886 Å and c = 8.438 Å (Schimek et al., Journal of Solid State Chemistry, 1996; COD 1509659). The relaxed volume is 1.3% smaller. In the measured cell, the relaxed fractional coordinates put every atom within 0.05 Å of its measured place."], "notes_on_the_results": {"notes": ["Relaxed KAg₂SbS₄: space group I-42m, 8 atoms in the primitive cell, 24.69 Å³ per atom, 4.24 g/cm³", "Neighbours: K has 8 S (4 at 3.13 and 4 at 3.58 Å) [distorted KS₈ triangular dodecahedron]. Ag has 4 S at 2.55 Å [AgS₄, with angles of 96 and 142°]. Sb has 4 S at 2.37 Å [SbS₄ tetrahedron]. S has 1 Sb at 2.37 Å, 2 Ag at 2.55 Å and 2 K at 3.13 and 3.58 Å.", "Formation energy: −0.369 eV per atom, from bcc K (space group Im-3m), fcc Ag (space group Fm-3m), rhombohedral Sb (space group R-3m) and orthorhombic S₈ (space group Fddd).", "Magnetism: no moments survive from a start with parallel spins.", "Band gap (PBEsol): 0.32 eV, indirect, from the zone-boundary point k = (0, 0, 1) to Γ. The least direct gap is 1.14 eV, at Γ. Here k is in the reciprocal axes of the conventional cell."]}, "run_times": {"this_calculation": ["PBEsol single point, 3 runs (8 atoms): from 6 s (192 k-points) to 13 s (6×6×6 k-mesh) on 4 vCPUs, summing to 29 s.", "PBEsol relaxation (8 atoms, 5×5×5 k-mesh, 5 steps): 15 s on 4 vCPUs (Intel Xeon).", "PBEsol single point with band energies, 2 runs (8 atoms, 5×5×5 k-mesh): 9 s (bands at 70 k-points) and 9 s (bands at 6 k-points) on 4 vCPUs.", "Together these used 4.1 vCPU-minutes."]}}